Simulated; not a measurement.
{"formula": "SrLaSbTe", "space_group": "R3m", "property": "point defect", "of": {"defect": "N on Te's site"}, "method": {"name": "HSE06 supercell at one k-point, with the atoms held where r²SCAN+rVV10 left them after a search in PBEsol, and corrected for its size", "program": "VASP 6.6.1, with our DFT code for the band gap and the permittivities, and pydefect 0.10.1 for the correction"}, "notes": ["Charges from +1 to −1 were calculated, in a supercell of 48 atoms whose images lie 12.4 Å apart. There, at one mean-value k-point, away from Γ, VASP relaxed ten defect structures with PBEsol, and then, with r²SCAN+rVV10, the best at each charge that the defect held. A relaxation stops, often at its first step in the second functional, once it is predicted to gain under 4 meV more in the first or 8 meV in the second, and that gain is counted. One that runs out of steps may have up to 50 meV left. The size correction (after Kumagai and Oba) uses a static permittivity of 14.7 to 19.0 by axis.", "Only the nearest neighbours are listed, so longer bonds may be left out.", "A shallow level's depth isn't the hybrid's own, since the model takes its mass and permittivity from the study in r²SCAN.", "The remaining notes are on the crystal's structure and ground state.", "Without spin–orbit coupling, a narrow gap in r²SCAN+rVV10 of a compound of Sb, Te, Hg or Tl can be too wide as well as too narrow.", "With spin–orbit coupling a gap in r²SCAN+rVV10 is usually too narrow, so it needn't be nearer the real one than the gap without."], "caution": "Some of these results are doubtful; see the notes after them.", "values": {"host_band_gap_eV": 0.91, "stable_charges": [0, -1], "transition_levels": [{"charges": "0/-1", "above_valence_band_eV": 0.03, "below_conduction_band_eV": 0.89, "kind": "shallow acceptor"}]}, "structure": {"cell": {"a": 4.674, "c": 22.954}, "sites": [["Sr", "3a", 0, 0, 0], ["La", "3a", 0, 0, 0.4928], ["Sb", "3a", 0, 0, 0.7514], ["Te", "3a", 0, 0, 0.2448]], "relaxed_in": "r²SCAN+rVV10", "starting_structure": "a calculated one from the Alexandria database"}, "ground_state": {"method": "r²SCAN+rVV10", "program": "our DFT code", "energy_above_hull_meV_per_atom": 66, "magnetic_order": "none"}, "notes_on_the_results": {"notes": ["VASP then ran HSE06 on two of the defect's structures and on the perfect cell, with the atoms held. Those are the states that were stable in r²SCAN or might become so, and the hybrid hasn't tested any other charge. The valence-band top is the perfect cell's highest level, moved by r²SCAN's step from its k-point to the true top, and the gap of 0.9 eV is HSE06's by our DFT code. These values leave out spin–orbit coupling, which narrows the ground state's gap by 0.20 eV.", "As the Fermi level rises through the gap, the defect's charge goes from 0 to −1. (0/−1) is shallow: no deeper state of its hole was found, and a hydrogen-like model with a calculated band mass of 0.58 free-electron masses binds it by roughly 0.026 eV. No positive state was found to be stable in the gap.", "Counting from the valence-band top, the study from r²SCAN+rVV10's energies, in the same gap, has (0/−1) shallow, about 0.026 eV from the valence-band top by a hydrogen-like model.", "At a charge of −1, it has 3 La at 2.33 Å, where Te had 3 La at 3.34 Å and 3 Sr at 3.38 Å (of which 3 Sr are now 4.29 Å away), and lies 1.2 Å off the site.", "In HSE06 some of the charge is in a band at a charge of 0, so that state is left out.", "Much of the conduction-band bottom lies on La, whose 4f levels r²SCAN+rVV10 misplaces, so the defect's levels are less sure than usual.", "These further numbers aren't settled. A state at a charge of 0 isn't counted, since some of the charge is in a band. If it is counted, then by HSE06's own states, at 0 and −1, (0/−1) lies 0.07 eV above the valence-band top. The energy of so spread a hole depends on the cell. At its one k-point, the perfect crystal's highest filled level lies 0.19 eV below the valence-band top, and the hole gains up to 0.08 eV by exchange with itself."], "on_the_method": {"known_error": "Only two deep acceptors' levels were checked, which were 0.06 and 0.13 eV deeper than measured."}}, "run_times": {"this_property": ["Our DFT code, r²SCAN single point, 2 runs (4 atoms): 5 s (64 k-points) and 9 s (256 k-points) on 4 vCPUs (AMD EPYC).", "Our DFT code, r²SCAN single point with band energies, 3 runs (4 atoms): from 6 s (108 k-points, bands at 4 k-points) to 13 s (196 k-points, bands at 98 k-points) on 4 vCPUs (AMD EPYC), summing to 27 s.", "Our DFT code, HSE06 single point (4 atoms, 108 k-points): 15 s on 16 vCPUs (AMD EPYC).", "Our DFT code, r²SCAN DFPT Γ-point phonons, permittivity and Born charges with their ground state (4 atoms, 196 k-points, further k-points of its own for the field's response): 38 s on 16 vCPUs (AMD EPYC).", "pydefect, finite-size charge corrections, 10 runs: 2 to 3 s each on 4 vCPUs, summing to 23 s.", "Its runs, timed or not, include those on the perfect crystal, and the semilocal search for the defect's structures."]}}